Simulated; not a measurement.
{"formula": "NbO2", "space_group": "P2_1/c", "property": "dielectric response", "method": {"name": "PBEsol+U (U = 3.5 eV on Nb) perturbation theory, at 0 K, in its magnetic order", "program": "dft", "known_error": "In our tests of PBEsol on magnetic insulators, nearly all with a U, the electronic permittivity was typically 17% above the measured one (17 crystals, whose mean errors ran from 5 to 40%), and the static one typically 15% off, mostly too high, and at worst by about 43% (19, many measured at room temperature), but no tested crystal had a moment on a 4d or 5d metal."}, "notes": ["HSE06, or a U, can also open a gap in a crystal that is really a metal, and an insulator's response then doesn't apply to it.", "The indices and the reflectance, at normal incidence, hold well below the gap and above the vibrations, and the polarisability is by Clausius and Mossotti's relation. A single permittivity is a mean over directions, and the single index and the reflectance follow from the mean electronic permittivity. The principal indices are listed lowest first, and the birefringence is their spread.", "Tensors have x along a and y in the plane of a and b, and a Born tensor is that of the atom at its site's listed position, with a row for each direction of the field. An element's sites are numbered in the structure's order.", "The listed frequencies are harmonic, at Γ and transverse, with each degenerate set given once. Stability away from Γ wasn't calculated.", "The remaining notes are on the crystal's structure and ground state.", "Without a U, r²SCAN can turn an insulating oxide or halide with moments into a metal.", "r²SCAN can give a metal moments that are too large, or that the real one lacks, and can choose the wrong order."], "caution": "Some of these results are doubtful; see the notes after them.", "values": {"static_permittivity": 16.4, "electronic_permittivity": 7.59, "ionic_permittivity": 8.8, "refractive_index": 2.75, "principal_refractive_indices": [2.617, 2.758, 2.882], "birefringence": 0.265, "reflectance_below_the_gap": 0.218, "electronic_polarisability_Å3_per_formula_unit": 5.45, "static_permittivity_tensor": [[17.7, 0, -0.3], [0, 16.1, 0], [-0.3, 0, 15.4]], "electronic_permittivity_tensor": [[8.27, 0, -0.21], [0, 7.6, 0], [-0.21, 0, 6.88]], "born_charges_e": [{"site": "Nb", "mean": 4.92, "tensor": [[4.94, 0.35, 0.06], [0.14, 4.84, -0.28], [0.04, -0.41, 4.98]]}, {"site": "O1", "mean": -2.4, "tensor": [[-1.96, -0.2, -0.12], [-0.12, -2.72, -0.44], [0.12, -0.41, -2.51]]}, {"site": "O2", "mean": -2.52, "tensor": [[-2.97, 1.35, 0.06], [1.14, -2.12, -0.69], [-0.15, -0.78, -2.47]]}], "infrared_active_frequencies_cm-1": [186, 237, 245, 272, 309, 364, 371, 415, 415, 427, 518, 536, 578, 639, 652], "permittivity_that_each_adds": [0.02, 0.42, 0.0, 0.09, 0.21, 0.94, 1.19, 0.73, 2.4, 0.61, 1.04, 0.2, 0.58, 0.01, 0.34], "other_optical_frequencies_cm-1": [113, 187, 192, 210, 217, 242, 317, 330, 361, 366, 414, 484, 504, 531, 546, 569, 637, 710], "highest_polar_longitudinal_frequency_cm-1": 725}, "measured": ["Measured on NbO2 (low-temperature phase (distorted rutile), I41/a): electronic permittivity 7.2 (in the basal plane, 298 K, IR reflectance oscillator fit).", "Measured on NbO2 (low-temperature tetragonal, I41/a): electronic permittivity 7.4 (along c, 298 K, IR reflectance oscillator fit).", "Measured on NbO2 (low-temperature phase (distorted rutile), I41/a): static permittivity 28 (in the basal plane, 298 K, IR reflectance oscillator fit).", "Measured on NbO2 (low-temperature tetragonal, I41/a): static permittivity 17.5 (along c, 298 K, IR reflectance oscillator fit)."], "structure": {"cell": {"a": 5.025, "b": 4.988, "c": 5.328, "beta": 102.84}, "sites": [["Nb", "4e", 0.2156, 0.0543, 0.2933], ["O", "4e", 0.0677, 0.7477, 0.0201], ["O", "4e", 0.4397, 0.1816, 0.6401]], "relaxed_in": "r²SCAN", "starting_structure": "a calculated one from the Alexandria database"}, "ground_state": {"method": "r²SCAN", "program": "dft", "energy_above_hull_meV_per_atom": 53, "magnetic_order": "antiferromagnetic"}, "notes_on_the_results": {"notes": ["In r²SCAN the gap is under 0.3 eV, so the crystal was relaxed again in PBEsol+U, with a U of 3.5 eV on Nb. These results are for that crystal, and the structure that is given is the one from which it began. The new cell is 2.1% larger, and its gap on the k-mesh is 0.97 eV.", "The least direct gap is only 0.98 eV in PBEsol+U, whose gaps are usually too narrow, so the electronic permittivity and the figures that follow from it may be too large. In our tests r²SCAN's ε∞ was 7% above measurement in GaAs, but 29% in Cu₂O, whose band edge has d states.", "Of the 8.80 that the ions add to the mean permittivity, 2.40 comes from the vibration at 415 cm⁻¹ (kinetic energy 73% O and 27% Nb), 1.19 from that at 371 cm⁻¹ (90% O and 10% Nb) and 1.04 from that at 518 cm⁻¹ (91% O). The lowest vibration that adds 0.1 or more is at 237 cm⁻¹ (93% O), and adds 0.42. The polar vibrations' mean frequency, weighted by what each adds and taken over inverse squares, is 398 cm⁻¹.", "The lowest optical vibration's kinetic energy is 82% O and 18% Nb, and the highest one's 98% O.", "The crystal has no gap in r²SCAN, and a separate run found one of 0.76 eV in HSE06.", "With so narrow a gap the electronic permittivity can be far off.", "The structure's symmetry forbids piezoelectricity.", "The remaining notes are on the crystal's structure and ground state.", "The crystal lies 53 meV per atom above another structure of this formula, one from the Materials Project in space group I4_1/a."]}, "run_times": {"this_property": ["PBEsol+U single point, 6 runs (12 atoms, spin-polarised): from 7 s (36 k-points, light settings) to 38 s (280 k-points) on 4 vCPUs (AMD EPYC), summing to 1.8 min.", "PBEsol+U search for the lowest filling of the orbitals, 2 runs (12 atoms, 3×3×3 k-mesh, spin-polarised, light settings): 7 to 34 s each on 4 vCPUs (AMD EPYC).", "PBEsol+U relaxation (12 atoms, 150 k-points, spin-polarised, 7 steps): 20 s on 16 vCPUs (AMD EPYC).", "PBEsol+U single point with band energies, 2 runs (12 atoms, 280 k-points, spin-polarised): 10 s (bands at 23 k-points) and 21 s (bands at 273 k-points) on 16 vCPUs (AMD EPYC).", "PBEsol+U DFPT Γ-point phonons, permittivity and Born charges with their ground state (12 atoms, 168 k-points, 384-point k-mesh for the field's response in a reduced basis, spin-polarised): 8.5 min on 16 vCPUs (AMD EPYC).", "Together these used 2.7 vCPU-hours."]}}